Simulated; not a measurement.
{"formula": "VCoCuAl", "space_group": "F-43m", "property": "magnetic moments under pressure", "method": {"name": "r²SCAN, from cells of slightly less and more volume with the shape and atoms relaxed, at 0 K", "program": "dft", "known_error": "In our tests of r²SCAN on three strongly magnetic metals, the net moment's fall with pressure was within 12% of the measured one in two of them, but three times too small in YFe₂, and in 29 crystals whose d ln m/d ln V was 1 or more, another meta-GGA found no magnetic order in half, and typically differed by a factor of two in the rest."}, "notes": ["The remaining notes are on the crystal's structure and ground state.", "r²SCAN puts the magnetic metals Cr, Fe and Co too low in energy beside many of their compounds, so one that has been made can seem unstable, most of all where that element is among its competing phases.", "r²SCAN can give a metal moments that are too large, or that the real one lacks, and can choose the wrong order."], "caution": "Some of these results are doubtful; see the notes after them.", "structure": {"cell": {"a": 5.789}, "sites": [["V", "4a", 0, 0, 0], ["Co", "4c", 0.25, 0.25, 0.25], ["Cu", "4d", 0.75, 0.75, 0.75], ["Al", "4b", 0.5, 0.5, 0.5]], "relaxed_in": "r²SCAN", "starting_structure": "a calculated one from the Alexandria database"}, "values": {"log_moment_slope_with_log_volume": null, "hydrostatic_bulk_modulus_GPa": 166}, "ground_state": {"method": "r²SCAN", "program": "dft", "energy_above_hull_meV_per_atom": 115, "magnetic_order": "antiferromagnetic"}, "notes_on_the_results": {"notes": ["With 2% less and more volume (steps of 0.02 in ln V), and the shape and atoms relaxed, in the same magnetic order, the pressure changes by +3.63 and −3.00 GPa, which is a bulk modulus of 166 GPa.", "The integral of the spin density's size, which is 0.35 μB per atom, changes by −10.32% when squeezed and by +28.97% when stretched. Those make no single slope, as where the spin state changes. The squeezed side alone gives a d ln m/d ln V of 5.16 and the stretched side 14.48, and neither counts as a result.", "The remaining notes are on the crystal's structure and ground state.", "In its magnetic order, a distortion strains the crystal by up to 0.3% and shifts atoms by up to 0.01 Å, which is averaged out in the structure that is given."]}, "run_times": {"this_property": ["r²SCAN relaxation in a fixed cell, 5 runs (8 atoms, 864 k-points, spin-polarised): from 15 s (4 steps) to 42 s (5 steps) on 16 vCPUs, summing to 2.1 min."]}}